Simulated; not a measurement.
{"formula": "LiTaSiO5", "space_group": "C2/c", "property": "phonon spectrum", "method": {"name": "harmonic phonons by finite displacements in r²SCAN", "program": "Our DFT code for the forces and phonopy 4.13 for the interpolation, with our own scripts for the force constants and sums", "known_error": "In our tests of r²SCAN, 11 of 136 crystals with a measured structure had an imaginary mode, and in 7 crystals whose lowest mode was at 20i to 73i cm⁻¹, VASP's lay within 9 cm⁻¹ of it."}, "notes": ["The force constants are from frozen waves at 6 distinct wavevectors, on a superlattice that is at least 10 Å across.", "The LO–TO splitting is from Born charges and ε∞ found by perturbation theory in our DFT code with r²SCAN.", "The optical frequencies at Γ are without the shift of the longitudinal modes.", "The zone's boundary is listed only where a wave doubles the cell.", "The dispersion's lines are in the reciprocal axes of the conventional cell, and run from Γ up to the wave that doubles the primitive cell. A point with * is interpolated, which is least sure for the lowest branches, and can make a real mode imaginary. At ζ = 0 the longitudinal modes have their shift for that direction. A mode with * that lies below the lowest calculated one may be the interpolation's own error.", "A negative frequency is an imaginary one.", "Wavevectors q are in the reciprocal axes of the conventional cell. After ≡ comes the shortest equivalent one.", "The values leave out spin–orbit coupling.", "The remaining notes are on the crystal's structure and ground state.", "In a wide-gap oxide of Ti, V, Nb, Ta, Mo or W, the gap in r²SCAN is typically 0 to 15% below the measured edge of absorption, by our tests."], "caution": "Some of these results are doubtful; see the notes after them.", "structure": {"cell": {"a": 7.423, "b": 7.949, "c": 7.421, "beta": 119.16}, "sites": [["Li", "4e", 0, 0.3166, 0.25], ["Ta", "4a", 0, 0, 0], ["Si", "4e", 0, 0.6422, 0.25], ["O", "4e", 0, 0.0761, 0.25], ["O", "8f", 0.0137, 0.2391, 0.5786], ["O", "8f", 0.1933, 0.488, 0.8542]], "relaxed_in": "r²SCAN", "starting_structure": "a calculated one from the Materials Cloud three-dimensional crystals database, as copied in the data set Massive Atomic Diversity"}, "values": {"has_imaginary_modes": true, "most_imaginary_frequency_cm-1": -162, "most_imaginary_at": "Γ", "highest_frequency_cm-1": 1098, "optical_frequencies_at_gamma_cm-1": [-162, -131, 64, 94, 135, 139, 166, 171, 201, 212, 239, 245, 264, 274, 293, 307, 308, 315, 352, 364, 364, 368, 377, 411, 428, 433, 486, 487, 504, 534, 550, 554, 578, 605, 624, 625, 778, 867, 891, 900, 905, 936, 952, 1003, 1058], "highest_longitudinal_frequency_at_gamma_cm-1": 1075, "frequencies_at_zone_boundary_cm-1": {"q = (1, 0, 0) ≡ (0, 1, 0)": [-161, -126, 53, 76, 104, 131, 141, 165, 173, 190, 204, 227, 234, 236, 242, 243, 276, 279, 290, 295, 302, 337, 353, 353, 384, 399, 406, 412, 452, 478, 483, 524, 539, 561, 578, 579, 609, 635, 636, 777, 868, 895, 898, 921, 960, 974, 1057, 1093], "q = (1/2, 1/2, 0)": [-149, -131, 47, 80, 88, 100, 127, 154, 167, 177, 192, 197, 201, 202, 246, 256, 279, 296, 298, 311, 316, 330, 339, 367, 380, 397, 426, 440, 450, 484, 504, 506, 536, 552, 572, 583, 608, 629, 629, 793, 870, 888, 917, 917, 958, 979, 1034, 1097], "q = (0, 0, 1/2)": [-115, -115, 77, 77, 107, 107, 120, 120, 154, 154, 170, 170, 200, 200, 262, 262, 293, 293, 314, 314, 353, 353, 361, 361, 396, 396, 410, 410, 460, 460, 492, 492, 551, 551, 585, 585, 628, 628, 746, 746, 882, 882, 924, 924, 972, 972, 1050, 1050], "q = (1, 0, 1/2)": [-112, -112, 94, 94, 123, 123, 167, 167, 176, 176, 202, 202, 223, 223, 255, 255, 267, 267, 309, 309, 320, 320, 336, 336, 409, 409, 423, 423, 451, 451, 504, 504, 561, 561, 584, 584, 639, 639, 708, 708, 881, 881, 911, 911, 966, 966, 1073, 1073], "q = (1/2, 1/2, 1/2)": [-110, -106, 92, 94, 104, 128, 133, 148, 156, 168, 178, 195, 197, 229, 247, 256, 275, 275, 310, 315, 320, 336, 362, 368, 383, 395, 418, 426, 456, 463, 489, 514, 552, 555, 586, 588, 628, 636, 709, 746, 882, 897, 897, 925, 957, 966, 1031, 1093]}, "dispersion_cm-1": {"(ζ, 0, 0)": {"ζ = 0": [-162, -131, 0, 0, 0, 64, 94, 135, 139, 166, 171, 201, 216, 239, 245, 272, 293, 307, 308, 315, 326, 352, 365, 368, 377, 411, 428, 433, 468, 487, 489, 504, 535, 550, 554, 579, 605, 624, 625, 778, 888, 900, 905, 936, 952, 1003, 1058, 1066], "ζ = 1/2*": [-165, -125, 43, 63, 96, 130, 137, 140, 152, 166, 171, 192, 222, 227, 255, 267, 278, 295, 296, 309, 316, 335, 342, 365, 377, 397, 414, 442, 446, 483, 488, 508, 537, 561, 563, 574, 610, 624, 643, 796, 878, 885, 910, 921, 957, 996, 1051, 1070], "ζ = 1": [-161, -126, 53, 76, 104, 131, 141, 165, 173, 190, 204, 227, 234, 236, 242, 243, 276, 279, 290, 295, 302, 337, 353, 353, 384, 399, 406, 412, 452, 478, 483, 524, 539, 561, 578, 579, 609, 635, 636, 777, 868, 895, 898, 921, 960, 974, 1057, 1093]}, "(0, ζ, 0)": {"ζ = 0": [-162, -131, 0, 0, 0, 64, 94, 139, 139, 166, 171, 203, 212, 245, 245, 264, 274, 293, 307, 308, 329, 355, 364, 365, 368, 377, 424, 428, 483, 486, 487, 504, 534, 554, 578, 593, 605, 624, 634, 778, 867, 891, 900, 936, 951, 1003, 1058, 1075], "ζ = 1/2*": [-150, -133, 40, 55, 108, 116, 134, 153, 158, 176, 178, 194, 205, 240, 242, 257, 268, 288, 294, 299, 330, 341, 353, 363, 379, 380, 419, 422, 468, 481, 488, 516, 536, 553, 581, 599, 605, 617, 638, 774, 875, 890, 897, 921, 957, 989, 1058, 1090], "ζ = 1": [-161, -126, 53, 76, 104, 131, 141, 165, 173, 190, 204, 227, 234, 236, 242, 243, 276, 279, 290, 295, 302, 337, 353, 353, 384, 399, 406, 412, 452, 478, 483, 524, 539, 561, 578, 579, 609, 635, 636, 777, 868, 895, 898, 921, 960, 974, 1057, 1093]}, "(0, 0, ζ)": {"ζ = 0": [-148, -131, 0, 0, 0, 64, 105, 135, 166, 171, 190, 201, 213, 239, 245, 273, 277, 307, 308, 315, 339, 352, 365, 368, 372, 377, 411, 428, 433, 486, 487, 504, 550, 554, 576, 605, 624, 625, 709, 778, 870, 900, 905, 936, 952, 1003, 1028, 1058], "ζ = 1/4*": [-136, -121, 38, 59, 80, 84, 111, 130, 149, 166, 185, 195, 204, 222, 249, 272, 279, 302, 308, 318, 347, 352, 358, 373, 374, 392, 413, 421, 436, 479, 491, 499, 551, 552, 577, 598, 625, 628, 721, 768, 873, 891, 913, 933, 959, 989, 1039, 1057], "ζ = 1/2": [-115, -115, 77, 77, 107, 107, 120, 120, 154, 154, 170, 170, 200, 200, 262, 262, 293, 293, 314, 314, 353, 353, 361, 361, 396, 396, 410, 410, 460, 460, 492, 492, 551, 551, 585, 585, 628, 628, 746, 746, 882, 882, 924, 924, 972, 972, 1050, 1050]}}, "density_of_states": {"bin_width_cm-1": 100, "percent_of_modes": [5, 16, 14, 15, 11, 10, 6, 2, 5, 8, 4], "percent_imaginary": 4.2}, "mean_frequency_cm-1": null, "zero_point_energy_meV_per_atom": null, "vibrational_entropy_J_per_K_mol_atoms": null, "isochoric_heat_capacity_J_per_K_mol_atoms": null}, "ground_state": {"method": "r²SCAN", "program": "our DFT code", "energy_above_hull_meV_per_atom": 6, "magnetic_order": "none"}, "notes_on_the_results": {"notes": ["There are imaginary modes at 6 of the 6 wavevectors that were calculated. The lowest calculated mode is 162i cm⁻¹ at Γ. It has 74% of its kinetic energy on Li and 16% on O, and moves the atoms mostly along c. Li moves furthest. So the crystal would distort at 0 K, unless zero-point motion prevents it. Heat can make such a structure stable, which harmonic phonons can't show.", "The sums over the modes don't count as values, since they need every mode to be real. With every imaginary mode, which is 4.2% of all, taken as a real one of the same size, the sums over the zone give a mean frequency of 443 cm⁻¹, a zero-point energy of 82.4 meV per atom, and at 298 K an entropy of 16.9 and a heat capacity of 17.2 J/(K·mol of atoms). The lowest gap in the spectrum runs from 526 to 534 cm⁻¹.", "The remaining notes are on the crystal's structure and ground state.", "The crystal lies 6 meV per atom above another structure of this formula, a measured one (COD 1534486) in space group P2_1/c."]}, "run_times": {"this_property": ["Our DFT code, r²SCAN single point, 31 runs (16 atoms, 72 k-points): 11 to 22 s each on 4 vCPUs (AMD EPYC), summing to 8.4 min.", "Our DFT code, r²SCAN single point, 92 runs (32 atoms, 36 k-points): 8 to 19 s each on 16 vCPUs (AMD EPYC), summing to 18 min.", "Our DFT code, r²SCAN DFPT permittivity and Born charges with their ground state (16 atoms, 45 k-points, further k-points of its own for the field's response): 12 s on 16 vCPUs (AMD EPYC).", "phonopy, phonon spectrum and thermal properties from given force constants (16 atoms): 18 s on 4 vCPUs (Intel Xeon).", "phonopy, phonon density of states from given force constants (16 atoms): 6 s on 4 vCPUs (Intel Xeon).", "phonopy, phonon dispersion from given force constants (16 atoms): 2 s on 4 vCPUs (Intel Xeon).", "Together these used 5.5 vCPU-hours."]}}